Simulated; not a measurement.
{"formula": "CsH2AsO4", "space_group": "Fdd2", "property": "lattice thermal conductivity", "of": {"temperature_K": 600}, "method": {"name": "the phonons' Boltzmann equation with three-phonon, four-phonon and isotope scattering, and wave-like tunnelling between branches, on forces from r²SCAN", "program": "The DFT code, phono3py 4.13 and FourPhonon 1.3, with our own scripts for the force constants", "known_error": "In our tests near 300 K, some in PBEsol, crystals that were too anharmonic for this method or had imaginary modes came out at 0.3 to 4 times the measured value."}, "notes": ["An element's sites are numbered in the order in which the structure lists them.", "Wavevectors q are in the reciprocal axes of the conventional cell.", "The remaining notes are on the crystal's structure and ground state.", "The gap in r²SCAN is typically 20 to 30% too narrow, by our tests."], "caution": "Some of these results are doubtful; see the notes after them.", "values": {"conductivity_W_per_m_K": null}, "structure": {"cell": {"a": 11.192, "b": 11.605, "c": 7.887}, "sites": [["Cs", "8a", 0, 0, 0], ["H", "16b", 0.0716, 0.2091, 0.634], ["As", "8a", 0, 0, 0.5195], ["O", "16b", 0.0269, 0.3812, 0.1305], ["O", "16b", 0.1191, 0.0266, 0.3842]], "relaxed_in": "r²SCAN", "starting_structure": "a measured one, of the deuterated compound, from the Crystallography Open Database"}, "ground_state": {"method": "r²SCAN", "program": "dft", "energy_above_hull_meV_per_atom": 0, "magnetic_order": "none"}, "notes_on_the_results": {"notes": ["The conductivity isn't settled, since at 600 K the calculated widths of its phonons are on average 21.6% of their frequencies, counting none as over 100%, and we trust this perturbation theory only up to 8%. Without four-phonon scattering, whose calculated rates are unsure once they are so high, the mean width would be 8.6%. The fitted force constants give no imaginary phonon.", "The solution itself came to 1.50 W/(m K), as a mean over directions. That and the figures below may be far off, and count as no values. In our tests, crystals that were too anharmonic mostly came out at 0.4 to 0.9 times their measured conductivities, but CuI at 4 times. The force constants were fitted to the forces in 86 randomly displaced supercells, with Born charges found by perturbation theory with r²SCAN.", "By direction, the solution came to 1.92 W/(m K) along a, 1.98 along b and 0.59 along c.", "The heat capacity is 2.05 MJ/(m³ K). In displacements as large as classical thermal motion's, the cubic forces are 25% of the harmonic ones. The strongest bonds set that figure, which says little of a loosely held atom. Over all the modes, most of which carry little heat, the phonons' widths are on average 21.6% of their frequencies, and would be 8.6% without four-phonon scattering. Four-phonon collisions make 38% of the scattering of those that carry the heat.", "Half of the heat is carried by phonons below 32 cm⁻¹, and nine tenths below 323, in a spectrum that reaches 2672 and whose widest gap runs from 1283 to 2529. Half is carried by free paths of over 3.1 nm, in modes that hold 1.1% of the heat capacity. Half is carried by phonons that are faster than 1.9 km/s, and half by those that live longer than 1.5 ps. These medians follow whichever modes still carry the heat, so more scattering can raise them. Those figures are of the mean over directions. In the worst one, half of the heat is carried by modes that hold 0.78% of the heat capacity, and the carriers' velocities have a median component that way of 1.2 km/s, and their lifetimes a median of 1.1 ps. In the best, those are 0.48%, 1.5 km/s and 1.7 ps.", "By frequency, in steps of 50 cm⁻¹ from zero, the shares of the heat are 75, 8, 1, 3, 1, 0, 4 and 4%, with 3% above 400. By branch, counted from the lowest at each wavevector, the first 6 carry 28, 28, 19, 3, 3 and 1%, and the other 42 together 19%.", "These are the 8 modes with the largest shares of the heat on this mesh of 500 wavevectors, each with its number of equivalent wavevectors, its frequency, speed and lifetime, and their joint share: branch 2 at q = (0, 1/5, 1/5), ×4, 18 cm⁻¹, 2.5 km/s, 5.8 ps, 2.9%; branch 2 at q = (1/5, 0, 1/5), ×4, 20 cm⁻¹, 2.4 km/s, 5.3 ps, 2.4%; branch 3 at q = (1/5, 0, 0), ×2, 17 cm⁻¹, 2.7 km/s, 8.6 ps, 2.2%; branch 1 at q = (1/5, 0, 0), ×2, 8 cm⁻¹, 1.4 km/s, 30 ps, 2.1%; branch 1 at q = (0, 1/5, 0), ×2, 8 cm⁻¹, 1.3 km/s, 33 ps, 1.9%; branch 3 at q = (1/5, 1/5, 1/5), ×8, 37 cm⁻¹, 2.9 km/s, 1.5 ps, 1.8%; branch 3 at q = (0, 1/5, 0), ×2, 16 cm⁻¹, 2.7 km/s, 7.5 ps, 1.8%; branch 2 at q = (1/5, 2/5, 0), ×4, 18 cm⁻¹, 2.7 km/s, 4.3 ps, 1.7%. The modes nearest Γ also stand for the longer waves that the mesh misses, so their shares, and those of the lowest frequencies, depend on the mesh. The four-phonon rates are sampled at random, so the lifetime and share of a mode that is scattered mostly that way can be far off.", "It would be 14% higher without four-phonon scattering, the same with one isotope of each element, and the same by relaxation times. Tunnelling between modes gives 81% of it, or 1.2 W/(m K), which is left out of the shares of the heat above. Our own correction for the longest sound waves, which phono3py's mesh samples poorly, gives 2% of the conductivity. In grains of 100 nm, whose walls scatter every phonon, it is 1.48 W/(m K), or 99% as much. That includes 1.2 W/(m K) of tunnelling, which was calculated again with the walls' scattering added to the modes' widths. Of the heat in those grains, tunnelling aside, half is carried below 32 cm⁻¹ and nine tenths below 330, and the lowest three branches carry 72%. With tunnelling, the conductivity within such a grain is 1.89 W/(m K) along a, 1.96 along b and 0.57 along c. Tunnelling isn't calculated again for the mean values without four-phonon scattering and with one isotope of each element, but is held at 1.2 W/(m K).", "By the fitted force constants, the lowest optical mode at Γ is 57 cm⁻¹, moving the atoms mostly along a, with 84% of its kinetic energy on Cs; and the lowest mode of the waves that double the cell, at the zone-boundary point q = (0, 0, 1), is 23 cm⁻¹, with 53% of its kinetic energy on Cs, 24% on As and 23% on O (12% on O2 and 11% on O1). Under 40 cm⁻¹ the fit can be off by tens of cm⁻¹, and can hide a weak instability. A mode can be low because its atoms are heavy, so these shares needn't show which atom is held most loosely.", "At 600 K its phonons are strongly damped. Heat then also shifts their frequencies, which is left out, and can change the value by a third or more. The widths and the four-phonon share may be too high, and the conductivity too low, since the crystal has stiff bonds, with phonons up to 2672 cm⁻¹, and where such bonds swing, as in a molecular ion, this method can overstate four-phonon scattering. Hydrogen's zero-point motion is large, and its effect on the force constants is left out. In our test, r²SCAN gave LiH 1.5 times its measured conductivity, and NaH 3 times a pressed pellet's.", "A separate calculation of its harmonic spectrum, by frozen waves, found no imaginary mode at its own wavevectors."]}, "run_times": {"this_property": ["Drawing of randomly displaced supercells: 2 s on 4 vCPUs (AMD EPYC).", "r²SCAN single point, 74 runs: from 7 s (64 atoms, 4 k-points) to 12 s (80 atoms, 4 k-points) on 16 vCPUs (AMD EPYC), summing to 11 min.", "r²SCAN single point, 16 runs: from 10 s (64 atoms, 2 k-points) to 18 s (80 atoms, 2 k-points) on 4 vCPUs (AMD EPYC), summing to 3.8 min.", "r²SCAN DFPT permittivity and Born charges with their ground state (16 atoms, 32 k-points, further k-points of its own for the field's response): 12 s on 16 vCPUs (AMD EPYC).", "phono3py and FourPhonon, phonon Boltzmann transport with three-phonon scattering and randomly sampled four-phonon processes, after a fit of force constants to given forces (16 atoms, 500 three-phonon q-points): 5.3 min on 16 vCPUs (AMD EPYC).", "Together these used 4.8 vCPU-hours."]}}